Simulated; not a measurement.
{"formula": "In2Ta3Cl9", "space_group": "C2/m", "property": "point defect", "of": {"defect": "In vacancy"}, "method": {"name": "HSE06 supercell at one k-point, with the atoms held where r²SCAN+rVV10 left them after a search in PBEsol, and corrected for its size", "program": "VASP 6.6.1, with our DFT code for the band gap and the permittivities, and pydefect 0.10.1 for the correction"}, "notes": ["Charges from +3 to −1 were calculated, in a supercell of 56 atoms whose images lie 11.1 Å apart. There, at one mean-value k-point, away from Γ, VASP relaxed eleven defect structures with PBEsol, and then, with r²SCAN+rVV10, the best at each charge that the defect held. A relaxation stops, often at its first step in the second functional, once it is predicted to gain under 4 meV more in the first or 8 meV in the second, and that gain is counted. One that runs out of steps may have up to 50 meV left. The size correction (after Kumagai and Oba) uses a static permittivity of 9.7 to 12.4 by axis.", "The remaining notes are on the crystal's structure and ground state.", "The gap of a halide in r²SCAN+rVV10 is typically 25 to 35% too narrow, by our tests.", "With spin–orbit coupling a gap in r²SCAN+rVV10 is usually too narrow, so it needn't be nearer the real one than the gap without."], "caution": "Some of these results are doubtful; see the notes after them.", "values": {"host_band_gap_eV": 1.67, "stable_charges": [0, -1], "further_charges_may_be_stable": true, "transition_levels": [{"charges": "0/-1", "above_valence_band_eV": null, "below_conduction_band_eV": null}]}, "structure": {"cell": {"a": 11.067, "b": 14.834, "c": 9.483, "beta": 117.2}, "sites": [["In", "8j", 0.1007, 0.1477, 0.34], ["Ta", "4i", 0.3992, 0, 0.1345], ["Ta", "8j", 0.1274, 0.4035, 0.1417], ["Cl", "4g", 0, 0.2686, 0], ["Cl", "4i", 0.1908, 0, 0.6609], ["Cl", "4i", 0.2698, 0, 0.3022], ["Cl", "8j", 0.033, 0.3838, 0.3294], ["Cl", "8j", 0.2096, 0.2218, 0.6745], ["Cl", "8j", 0.2288, 0.1163, 0.9908]], "relaxed_in": "r²SCAN+rVV10", "starting_structure": "a calculated one from the Materials Project"}, "ground_state": {"method": "r²SCAN+rVV10", "program": "our DFT code", "energy_above_hull_meV_per_atom": 0, "magnetic_order": "none"}, "notes_on_the_results": {"notes": ["VASP then ran HSE06 on two of the defect's structures and on the perfect cell, with the atoms held. Those are the states that were stable in r²SCAN or might become so, and the hybrid hasn't tested any other charge. The valence-band top is the perfect cell's highest level, moved by r²SCAN's step from its k-point to the true top, and the gap of 1.7 eV is HSE06's by our DFT code. These values leave out spin–orbit coupling, which narrows the ground state's gap by 0.12 eV.", "As the Fermi level rises through the gap, the defect's charge goes from 0 to −1. (0/−1) isn't settled: at a charge of 0, the search for a trapped hole found only one that has at most a quarter of its orbital on any one atom, and whose depth this method can't give. It isn't known whether the defect can turn positive.", "Counting from the valence-band top, the study from r²SCAN+rVV10's energies, in the same gap, has (0/−1) not settled.", "At a charge of −1, its 5 nearest Cl (at first 2.90 to 3.50 Å away) move by under 0.05 Å on average.", "In HSE06 some of the charge is in a band at a charge of 0, so that state is left out.", "These further numbers aren't settled. A state at a charge of 0 isn't counted, since some of the charge is in a band. If it is counted, then by HSE06's own states, at 0 and −1, (0/−1) lies 0.23 eV above the valence-band top. The energy of a hole in a wide orbital depends on the cell. At its one k-point, the perfect crystal's highest filled level lies 0.10 eV below the valence-band top, and the hole gains up to 0.09 eV by exchange with itself."], "on_the_method": {"known_error": "This sort of defect wasn't checked systematically, but donors' levels deeper than 0.1 eV were 0.3 eV from measured ones on average, and anion vacancies' 0.5 eV."}}, "run_times": {"this_property": ["Our DFT code, r²SCAN single point (28 atoms, 16 k-points): 22 s on 4 vCPUs (AMD EPYC).", "Our DFT code, r²SCAN single point (28 atoms, 60 k-points): 17 s on 16 vCPUs (AMD EPYC).", "Our DFT code, r²SCAN single point with band energies, 2 runs (28 atoms, 16 k-points): 15 s (bands at 15 k-points) and 21 s (bands at 45 k-points) on 16 vCPUs (AMD EPYC).", "Our DFT code, HSE06 single point with band energies (28 atoms, 3×3×3 k-mesh, bands at 3 k-points): 4.2 min on 32 vCPUs (AMD EPYC).", "Our DFT code, r²SCAN single point with band energies (28 atoms, 36 k-points, bands at 4 k-points): 8 s on 16 vCPUs (AMD EPYC).", "Our DFT code, r²SCAN DFPT Γ-point phonons, permittivity and Born charges with their ground state (28 atoms, 36 k-points, further k-points of its own for the field's response): 3.1 min on 16 vCPUs (AMD EPYC).", "pydefect, finite-size charge corrections, 35 runs: 2 to 4 s each on 4 vCPUs (AMD EPYC), summing to 1.8 min.", "Its runs, timed or not, include those on the perfect crystal, and the semilocal search for the defect's structures."]}}